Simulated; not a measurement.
{"formula": "GaSBr", "space_group": "Pmn2_1", "property": "refractive index and optical absorption", "method": {"name": "r²SCAN+rVV10 by independent particles, moved to HSE06's gap, without excitons, local fields, phonons or spin–orbit coupling", "program": "dft", "known_error": "In our tests on 54 crystals with direct gaps over 1.2 eV, it missed the refractive index measured below the gap by 3% on average, while Abbe numbers were about a quarter too high, and absorption near the edge was often only half the measured."}, "notes": ["Local fields would lower the index and the absorption most for light polarised perpendicular to its layers. In our tests on four layered semiconductors, that index less the one within the layers was 0.2 to 0.6 too high, so a large birefringence may be half the real one, and a small one many times too small or of the wrong sign.", "The onsets share the error of HSE06's gap. In our tests on 150 semiconductors to which it gave 1 to 4 eV, HSE06 missed the measured gap by 0.3 eV on average, and was up to about 1 eV too narrow in ionic ones.", "The remaining notes are on the crystal's structure and ground state.", "The gap in r²SCAN+rVV10 is typically 20 to 30% too narrow, by our tests."], "values": {"refractive_index_at_long_wavelengths": 2.14, "electronic_permittivity": 4.58, "refractive_index_at_589_nm": 2.22, "refractive_index_at_589_nm_by_polarisation": {"along a": 2.2, "along b": 2.22, "along c": 2.23}, "birefringence_at_long_wavelengths": 0.025, "birefringence_at_589_nm": 0.027, "abbe_number": 20, "onset_of_direct_absorption_at_1_per_μm_eV": 3.5, "onset_above_band_gap_eV": 0.19, "onset_of_direct_absorption_at_10_per_μm_eV": 4.43, "direct_absorption_at_589_nm_per_μm": 0, "efficiency_of_an_ideal_solar_cell_0.5_μm_thick_by_direct_absorption_percent": 1.2}, "structure": {"cell": {"a": 3.69, "b": 7.8, "c": 5.276}, "sites": [["Ga", "2a", 0, 0.1217, 0], ["S", "2a", 0, 0.872, 0.2341], ["Br", "2a", 0, 0.366, 0.236]], "relaxed_in": "r²SCAN+rVV10", "starting_structure": "a calculated one from the Alexandria database"}, "ground_state": {"method": "r²SCAN+rVV10", "program": "dft", "energy_above_hull_meV_per_atom": 0, "magnetic_order": "none"}, "notes_on_the_results": {"notes": ["Every transition is moved up by 0.71 eV, which makes the least direct gap 3.36 eV, as in HSE06. The band gap in HSE06 is 3.31 eV, and without phonons nothing is absorbed between the two.", "The transition across r²SCAN+rVV10's least direct gap, at Γ, is allowed: its Kane energy 2|p|²/m is 1.16 eV, as a mean over polarisations (3.5 along a, 0.00 along b and 0.00 along c).", "Some polarisation reaches 1 per μm at 3.38 eV, and at 4.03 eV all of them do, a spread of 0.65 eV. By axis, it is first reached at 3.38 eV along a, 4.03 eV along b and 3.85 eV along c.", "Up to 10 eV, the mean ε₂, smoothed by 0.1 eV, has peaks of 8.4 at 6.7 eV, 7.4 at 7.3 eV and 6.9 at 8.5 eV."]}, "run_times": {"this_property": ["HSE06 single point with band energies (6 atoms, 72 k-points, bands at 2 k-points): 12 s on 16 vCPUs (Intel Xeon).", "r²SCAN+rVV10 single point with independent-particle optics (6 atoms, 108 k-points, 55 bands, k·p interpolation between the k-points): 36 s on 4 vCPUs (Intel Xeon).", "r²SCAN+rVV10 single point with independent-particle optics (6 atoms, 108 k-points, 1 k-point for the optics, 13 empty bands): 23 s on 4 vCPUs (Intel Xeon).", "Together these used 7.1 vCPU-minutes."]}}